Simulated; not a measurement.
{"step": "Mo((CH3)3CN)2(N(CH3)2)(NH3)* → Mo((CH3)3CN)2(NH3)* + N(CH3)2*", "face": "β-Mo₂N(001)", "about": "Part of a network of reactions for the thermal atomic layer deposition of Mo2N on itself. The slab was cut from the crystal at rev-vdW-DF2's lattice (a = 4.244, c = 7.987 Å), and is 10.3 Å thick, with its lowest 67% of atoms held and Mo and N outermost. In rev-vdW-DF2 it had the lowest surface energy of 12 endings with the film's own formula, of 8 low-index faces that aren't polar, each in its smallest cell. In rev-vdW-DF2's tests of this slab with Cl, CO and an adatom, a finer k-mesh than the energies' moved an energy of adsorption by up to 0.03 eV (1.3%), a wider cell (where the site was the same) by 0.01 eV (0.4%), and more held layers by 0.01 eV (0.6%), where the percentages are of those energies' mean size. In rev-vdW-DF2 3.5% of the bulk crystal's phonon modes are imaginary, down to 125i cm⁻¹, so it may distort, though this slab didn't. By that functional's static energies this ending would take up more N wherever the film is stable, so a lone fragment here binds to a face that would probably be partly covered. Vibrations are taken on a rigid slab, so by the reduced mass the stretch of a bond to one of its N, other than H's, can be a quarter or more too low. The film is taken to be this form of the crystal, though it may grow in another, or be amorphous.", "method": "Plane-wave PAW DFT in our DFT code. rev-vdW-DF2 made the structures and vibrations, from starts that learned potentials proposed, and r²SCAN+rVV10, optB88-vdW and RPBE are single points on those structures. optB88-vdW is close kin to rev-vdW-DF2, so their agreement shows little, and RPBE has no dispersion, so it binds large fragments too weakly. A star marks what is adsorbed. Each fragment is alone in its cell on a clean face, where a film that grows is crowded and rough. Energies are electronic, with no zero-point energy unless they say so. The slab is Mo108N54, with its lowest 108 atoms held, in a cell of 1.62 nm² by 27.5 Å, with a dipole correction. Its k-mesh is 2×2 shifted for structures and 2×2 shifted for energies, which are extrapolated from a Gaussian smearing of 0.2 eV. Each energy had a search for lower electronic states. rev-vdW-DF2's also tested for a magnet, and the other methods have spin only where it found one. Wavenumbers are with the slab held still, so by the reduced mass the stretch of a bond to one of its atoms is too low, by up to about half where that atom is much the lighter. Reactants and products are each at their lowest found, and apart, from runs that aren't among those timed here. Atoms count as bonded within 1.22 times the sum of their covalent radii plus 0.1 Å, and hollows of different stacking aren't told apart.", "search": "The learned potential PET-MAD began 18 scans and 40 guesses with the bonds half made, and refined the lowest, which it also tried at 24 other places. Another learned potential climbed from 32 copies of the lowest tops. DFT tried 4 of the lowest paths, and a lower one may exist. Moves between sites and conformers are taken to be faster than the step. One calculator jumped between all these structures, which is the likely cause of any warning on its trajectory's energy.", "known_errors": ["Against 15 barriers of small molecules on Ru, Rh, Ir and NiAl, derived from measurements (three are those of functionals that match molecular beams, one of them RPBE), the mean absolute error was 0.41 eV (46% of the mean size) in rev-vdW-DF2, 0.50 (55%) in r²SCAN+rVV10, 0.35 (39%) in optB88-vdW and 0.16 (18%) in RPBE. On average rev-vdW-DF2 put the 7 from the gas 0.56 eV (77%) too low, the 5 splittings on the surface 0.29 eV (31%) too low and the 3 recombinations 0.28 eV (22%) too high. In rev-vdW-DF2, 29 differences between them of over 0.2 eV (0.87 on average) were 58% off, and 86% had the right sign. So rev-vdW-DF2 missed our pass mark (0.2 eV and 25%, with differences under 50% off and 85% right in sign). RPBE met it. Trends between faces are barely tested. No measured case had a halogen, a precursor or a large ligand, or was on Mo or a silicide.", "In all 26 whole reactions that were checked against tabulated enthalpies (of metal halides, carbonyls and RuO₄), all four methods put the way from the gaseous precursor to the film too far uphill, by a mean 1.6 to 1.9 eV a molecule (47% to 57% of the mean size). Their spread doesn't show this error, and how it's shared among the steps is unknown.", "A random 162 steps were searched again on PET-MAD alone, about three times as hard and from another seed. In rev-vdW-DF2 its top was over 0.1 eV lower (about 14% of a typical barrier) in 24, and that much higher in 11. Only 10 of the lower ones were converged saddles that lead to the products, and those were at most 0.5 eV lower.", "As a test of the program alone, VASP made r²SCAN+rVV10 single points on the same structures for 1099 steps of smaller fragments without spin. Its barriers differed from our DFT code's by a mean 0.004 eV (0.6% of their mean size), and by at most 0.03."], "outcome": "The top is a saddle that was converged on DFT's forces, with a negative curvature along its mode. DFT relaxations from its two sides gave the structures before and after it. Those could stop at 0.05 eV/Å, so either may be a shelf and no true minimum.", "top_above_the_reactants_eV": {"rev-vdW-DF2": 0.94, "r²SCAN+rVV10": 0.97, "optB88-vdW": 0.94, "RPBE": 0.78, "range": "0.19 eV, 21% of their mean size (0.03 eV without RPBE)"}, "reaction_energy_eV": {"rev-vdW-DF2": 0.02, "r²SCAN+rVV10": 0.05, "optB88-vdW": 0.03, "RPBE": -0.48, "range": "0.53 eV, 366% of their mean size (0.03 eV without RPBE)", "signs": "differ, but only by RPBE's"}, "rates": {"about": "By transition-state theory, at kT/h over the highest in free energy of the top and the two sides, with no tunnelling, diffusion or count of equivalent paths. Where two fragments meet, a constant is per site, and is to be multiplied by both coverages. The adsorbate's atoms vibrate harmonically on a rigid slab, with imaginary modes and those under 50 cm⁻¹ raised to that, which understates the entropy of what is loosely bound.", "°C": [200, 300, 400], "forward": {"rev-vdW-DF2_zero_point_change_to_the_top_eV": -0.08, "rev-vdW-DF2_prefactor_over_the_top_at_300_°C_per_s": "3.0e+13", "log10_rate_constant_per_s": {"rev-vdW-DF2": [4.3, 6.0, 7.1], "r²SCAN+rVV10": [3.9, 5.7, 6.9], "optB88-vdW": [4.3, 5.9, 7.1], "RPBE": [6.0, 7.4, 8.3], "range": [2.1, 1.7, 1.4], "range_without_RPBE": [0.4, 0.3, 0.2]}}, "backward": {"rev-vdW-DF2_zero_point_change_to_the_top_eV": -0.04, "rev-vdW-DF2_prefactor_over_the_top_at_300_°C_per_s": "9.1e+11", "log10_rate_constant_per_s": {"rev-vdW-DF2": [2.6, 4.3, 5.4], "r²SCAN+rVV10": [2.6, 4.2, 5.4], "optB88-vdW": [2.7, 4.3, 5.4], "RPBE": [-1.0, 1.3, 2.9], "range": [3.7, 3.0, 2.5], "range_without_RPBE": [0.1, 0.1, 0.0]}}}, "in_rev-vdW-DF2": {"apart": {"Mo((CH3)3CN)2(N(CH3)2)(NH3)*": "Mo to 4 Mo; N to 1 Mo (×3)", "Mo((CH3)3CN)2(NH3)*": "Mo to 4 Mo; N to 1 Mo (×2)", "N(CH3)2*": "N to 2 Mo"}, "along_the_path": {"before": {"eV_against_the_top_on_the_structures_mesh": -0.94, "parting_Mo1–N34_Å": 2.27, "bonded": "Mo to 4 Mo; N to 1 Mo (×3)"}, "top": {"eV_against_the_top_on_the_structures_mesh": 0.0, "parting_Mo1–N34_Å": 3.55, "bonded": "Mo to 4 Mo; N to 1 Mo (×3)"}, "after": {"eV_against_the_top_on_the_structures_mesh": -0.1, "parting_Mo1–N34_Å": 3.93, "bonded": "Mo to 4 Mo; N to 1 Mo (×2); N to 2 Mo"}}, "at_the_top": {"bonds_to_the_slab_Å": {"Mo1–Mo(s)": [2.69, 2.83, 3.02, 3.11], "N15–Mo(s)": [2.04], "N29–Mo(s)": [2.05], "N34–Mo(s)": [2.15]}, "own_bonds_Å": {"C2–C6": 1.53, "C6–C7": 1.54, "C6–C11": 1.54, "Mo1–N15": 1.91, "C6–N15": 1.47, "C16–C20": 1.54, "C20–C21": 1.54, "C20–C25": 1.54, "Mo1–N29": 1.9, "C20–N29": 1.47, "C30–N34": 1.45, "N34–C35": 1.46, "Mo1–N39": 2.26}, "bader_charge_e": -1.11, "bader_charges_e": {"Mo1": 1.14, "C2": 0.02, "C6": 0.38, "C7": -0.03, "C11": 0.01, "N15": -1.13, "C16": 0.01, "C20": 0.38, "C21": 0.02, "C25": -0.01, "N29": -1.11, "C30": 0.33, "N34": -1.08, "C35": 0.31, "N39": -1.1}, "work_function_eV": {"clean": 4.16, "with_it": 2.9}, "d_band_centre_of_the_bonded_atoms_when_clean_eV": -0.31, "largest_move_of_a_slab_atom_Å": 0.21, "wavenumbers_cm-1": "117i 53 69 71 83 90 102 106 114 127 132 133 140 174 184 189 198 209 215 218 234 241 250 260 261 271 287 296 300 316 356 360 363 367 388 391 397 471 496 500 502 505 552 580 623 641 771 774 871 875 883 888 906 913 923 969 974 976 986 1002 1003 1005 1052 1087 1106 1140 1149 1174 1183 1184 1185 1188 1192 1277 1295 1309 1319 1338 1343 1348 1372 1390 1398 1400 1408 1412 1419 1423 1427 1432 1433 1436 1441 1443 1447 1449 1483 1537 1570 2721 2752 2769 2781 2821 2831 2847 2862 2870 2934 2938 2953 2959 2960 2965 2968 2995 2996 3000 3005 3008 3020 3022 3029 3211 3312 3404", "structure_Å": "Mo1 0.00 0.00 1.86; C2 3.64 -0.64 3.17; H3 2.99 -1.46 3.50; H4 4.15 -0.95 2.24; H5 4.42 -0.48 3.94; C6 2.84 0.65 2.93; C7 3.82 1.77 2.53; H8 4.48 1.38 1.72; H9 4.49 2.04 3.36; H10 3.28 2.68 2.23; C11 2.12 1.07 4.22; H12 2.84 1.20 5.05; H13 1.39 0.31 4.53; H14 1.59 2.02 4.07; N15 1.85 0.45 1.85; C16 -1.30 -3.80 2.89; H17 -1.28 -4.59 3.67; H18 -2.21 -3.20 3.01; H19 -1.35 -4.32 1.91; C20 -0.04 -2.93 2.95; C21 0.06 -2.31 4.35; H22 0.10 -3.09 5.12; H23 0.96 -1.69 4.45; H24 -0.83 -1.68 4.57; C25 1.21 -3.79 2.71; H26 2.11 -3.17 2.62; H27 1.36 -4.53 3.52; H28 1.07 -4.38 1.77; N29 -0.15 -1.89 1.92; C30 0.63 4.21 2.23; H31 1.58 3.99 1.70; H32 0.82 3.88 3.28; H33 0.49 5.31 2.26; N34 -0.52 3.51 1.67; C35 -1.59 3.60 2.65; H36 -1.32 3.08 3.60; H37 -1.81 4.65 2.93; H38 -2.53 3.17 2.26; N39 -1.97 0.40 2.91; H40 -2.64 -0.27 2.50; H41 -2.37 1.33 2.76; H42 -1.92 0.23 3.92; Mo(s) -2.09 0.20 -0.32; Mo(s) 1.95 0.30 -0.17; Mo(s) -0.08 -1.80 -0.13; Mo(s) -0.27 2.37 -0.14"}}, "notes": ["Whatever has over nine atoms other than H is in a wider cell than the rest. Each energy is taken against its own cell's clean slab."], "doubts": ["Some of these results are doubtful; see the notes after them."], "notes_on_the_results": {"doubts": ["Mo((CH3)3CN)2(N(CH3)2)(NH3)* had the program's warning on its electronic state: density in vacuum.", "Mo((CH3)3CN)2(NH3)* had the program's warning on its electronic state: density in vacuum.", "The top had the program's warning on its electronic state: density in vacuum."]}, "run_times": ["a search for a fragment's poses with the learned potential PET-MAD (204 atoms): 4,234 s on 16 vCPUs (Intel Xeon).", "a search for a step's saddles with the learned potential PET-MAD (204 atoms): 6,796 s on 16 vCPUs (Intel Xeon).", "rev-vdW-DF2 search for a saddle and its ends in our DFT code, with the learned potential PET-MAD choosing the steps, 2 runs (204 atoms): 3,178 to 5,837 s each on 16 vCPUs (AMD EPYC).", "rev-vdW-DF2 relaxation of a slab in our DFT code (162 atoms): 446 s on 16 vCPUs (Intel Xeon).", "rev-vdW-DF2 single point on a slab in our DFT code, with a search for lower electronic states, 3 runs (162 to 204 atoms): 73 to 807 s each on 16 vCPUs (AMD EPYC, Intel Xeon).", "r²SCAN+rVV10 single point on a slab in our DFT code, with a search for lower electronic states, 2 runs (162 to 204 atoms): 229 to 382 s each on 16 vCPUs (AMD EPYC, Intel Xeon).", "optB88-vdW single point on a slab in our DFT code, with a search for lower electronic states, 2 runs (162 to 204 atoms): 88 to 98 s each on 16 vCPUs (AMD EPYC, Intel Xeon).", "RPBE single point on a slab in our DFT code, with a search for lower electronic states, 2 runs (162 to 204 atoms): 68 to 98 s each on 16 vCPUs (AMD EPYC, Intel Xeon).", "searches for saddles and their ends with a learned potential, and not DFT (204 atoms): 38 s on one shared H100.", "rev-vdW-DF2 force constants of an adsorbate by finite differences in our DFT code, 7 runs (204 atoms): 2,094 to 4,073 s each on 16 vCPUs (AMD EPYC, Intel Xeon)."]}